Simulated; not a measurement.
{"formula": "Fe2MnSi", "space_group": "Fm-3m", "property": "magnetocrystalline anisotropy and orbital moments", "method": {"name": "r²SCAN with spin–orbit coupling, in the projected form, by second variation, summed by tetrahedra", "program": "dft", "known_error": "On 20 ferromagnetic metals in our tests, given their measured structures and orders, it had the measured easy direction for 16 and the anisotropy constant within a factor of two for 10, but another order can reverse its sign. r²SCAN has no unique form for spins that can tilt. On 60 random magnets with small cells, in the DFT code but with smearing, older PAW data and coarser k-meshes, the spin–orbit part in its multicollinear form, which we trust less, differed from the projected form's by a median of 21%, and had the other sign for 6. In the projected form, second variation came within 10% of self-consistent runs for 56 of the 58 of those that had both."}, "notes": ["The anisotropy is for 0 K, and includes the dipolar energy. We haven't tested the orbital moments against measurements.", "The remaining notes are on the crystal's structure and ground state.", "A real form can lie above another if it is made at high pressure or temperature. DFT can also misrank two forms, as r²SCAN puts rutile above anatase, and hcp Co above bcc.", "r²SCAN puts the magnetic metals Cr, Fe and Co too low in energy beside many of their compounds, so one that has been made can seem unstable, most of all where that element is among its competing phases.", "r²SCAN can give a metal moments that are too large, or that the real one lacks, and can choose the wrong order."], "caution": "The crystal's structure or ground state is in some doubt; see the notes after the results.", "structure": {"cell": {"a": 5.57}, "sites": [["Fe", "8c", 0.25, 0.25, 0.25], ["Mn", "4a", 0, 0, 0], ["Si", "4b", 0.5, 0.5, 0.5]], "relaxed_in": "r²SCAN", "starting_structure": "a calculated one from the Materials Project"}, "values": {"anisotropy_constant_MJ_per_m3": 0.85, "anisotropy_energy_meV_per_magnetic_atom": 0.077, "easy_axis": "[1 1 −1]", "direction_is_clear_of_the_k_point_error": true, "orbital_moments_μB": {"spins along [1 1 −1]": {"Fe": 0.006, "Mn": 0.015}, "spins along [1 −1 0]": {"Fe": 0.014, "Mn": 0.014}}}, "ground_state": {"method": "r²SCAN", "program": "dft", "energy_above_hull_meV_per_atom": 84, "magnetic_order": "antiferromagnetic"}, "notes_on_the_results": {"notes": ["In the calculated order, spins are opposed in 1/4 of the Fe–Mn pairs at 2.41 Å and in half of the Fe–Fe pairs at 2.78 Å. The real crystal's pattern can be another.", "Spin–orbit coupling is added to the collinear state by second variation. In r²SCAN the spin moments within atomic spheres are Fe ±0.92, Mn ±2.75 μB. The magnetic atoms are taken to be those of Fe and Mn.", "The easy axis is [1 1 −1]. Spins at right angles to it, along [1 −1 0], cost 0.077 meV per magnetic atom more, so K = 0.85 MJ/m³, to within about 0.01 from the k-points and how they are summed. The order has less symmetry than the crystal, and this is for the domain whose spins are reversed by the shortest step along [110] and kept by that along [011].", "In meV per magnetic atom, the energy along [1 −1 0] less that along [1 1 −1] is made of +0.138 from spin–orbit coupling in second variation with smearing, +0.001 from removing the smearing and −0.062 from the dipolar fields between the atoms (without a sample's shape). Half the change in each element's spin–orbit energy is Fe +0.125, Mn +0.011, Si +0.000. That splits what two elements cause together equally between them, and would add up to the first part if second order were exact.", "Orbital moments are means over a site's atoms, projected on orthogonalised (Löwdin) atomic orbitals, in second variation, and positive where parallel to the atom's spin.", "The dipolar part is summed over the spin density of the run without spin–orbit coupling. It leaves out each atom's field on itself, taking an atom to be all the points that lie nearest to it. With touching spheres as the atoms, it would be −0.063 meV per magnetic atom, in place of −0.062.", "In its projected form, r²SCAN sees the spin density only along the direction that is being tested, so a tilt of the spins away from that direction has no exchange field.", "The finest k-mesh has 4,000 points. The directions' energies are summed on it by tetrahedra, which have no smearing but converge more slowly with the k-mesh. The density, the spin and orbital moments and the elements' shares have a Gaussian smearing of 0.1 eV. The PAW data and the cutoff, of 561 eV, are the defaults of the DFT code.", "The remaining notes are on the crystal's structure and ground state.", "Another structure of this formula, one built by analogy with a form of Fe₂CoSi, in space group F-43m, lies 6 meV per atom below the crystal.", "In its magnetic order, a distortion strains the crystal by up to 0.4% and shifts atoms by up to 0.03 Å, which is averaged out in the structure that is given."]}, "run_times": {"this_property": ["r²SCAN single point (8 atoms, 500 k-points, spin-polarised): 22 s on 4 vCPUs (Intel Xeon).", "NumPy and SciPy, dipolar sum over the spin density: 4 s on 4 vCPUs (Intel Xeon).", "r²SCAN single point with force-theorem magnetic anisotropy, continued from the converged state (8 atoms, 500 k-points, 4,000-point k-mesh for the non-self-consistent bands, spin-polarised): 3.9 min on 4 vCPUs (Intel Xeon).", "Together these used 17 vCPU-minutes."]}}